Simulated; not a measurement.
{"series": "Ti(C6H6)* → Ti(cyclo[CCHCHCHCHCH])* + H* (C6H6 is benzene, C6H6), on the clean faces of conductors", "what_changes": "the face", "about": "These values are gathered from the members' own records, and the series may have further members that aren't given here. A pair of members is compared in the methods that have both. The methods disagree on it if two put it in opposite orders, each by more than any stated margin, and it's otherwise too close to tell if one is within that margin. Signs are counted likewise. A percentage is null where the mean size is within the margin. Agreement between methods doesn't show that they're right.", "quantities": [{"quantity": "the reaction's energy, in eV", "methods_and_checks": ["Plane-wave PAW DFT. rev-vdW-DF2 made the structures and vibrations, from starts that learned potentials proposed, and r²SCAN+rVV10, optB88-vdW and RPBE are single points on those structures. optB88-vdW is close kin to rev-vdW-DF2, so their agreement shows little, and RPBE has no dispersion, so it binds large fragments too weakly. A star marks what is adsorbed. Each fragment is alone in its cell on a clean face, where a film that grows is crowded and rough. Energies are electronic, with no zero-point energy unless they say so. Against 9 binding energies of H, O and small molecules on Ru, Rh and Ir, derived from measurements, the mean absolute error was 0.33 eV (29% of the mean size) in rev-vdW-DF2, 0.49 (43%) in r²SCAN+rVV10, 0.33 (29%) in optB88-vdW and 0.29 (25%) in RPBE. In rev-vdW-DF2, all of them were too strong. RPBE's error is mostly that of NH₃ and two alkanes, which it binds too weakly or not at all. In rev-vdW-DF2, 7 differences between them of over 0.2 eV (0.61 on average) were 25% off, and 100% had the right sign. So rev-vdW-DF2 missed our pass mark (0.2 eV and 25%, with differences under 50% off and 85% right in sign). Trends between faces are barely tested. No measured case had a halogen, a precursor or a large ligand, or was on Mo or a compound. In all 26 whole reactions that were checked against tabulated enthalpies (of metal halides, carbonyls and RuO₄), all four methods put the way from the gaseous precursor to the film too far uphill, by a mean 1.6 to 1.9 eV a molecule (47% to 57% of the mean size). Their spread doesn't show this error, and how it's shared among the steps is unknown."], "members": [{"member": "Al₃Ti(110)", "note": "Ti(cyclo[CCHCHCHCHCH])* has a moment in r²SCAN+rVV10 that differs from rev-vdW-DF2's by over 2 μB, so that energy may include the slab's own magnetism.", "rev-vdW-DF2": 0.76, "r²SCAN+rVV10": 0.72, "optB88-vdW": 0.73, "RPBE": 0.98}, {"member": "C49-TiSi₂(021)", "rev-vdW-DF2": 0.39, "r²SCAN+rVV10": 0.36, "optB88-vdW": 0.42, "RPBE": 0.51}, {"member": "C54-TiSi₂(111)", "rev-vdW-DF2": 0.49, "r²SCAN+rVV10": 0.53, "optB88-vdW": 0.52, "RPBE": 0.63}, {"member": "C54-TiSi₂(131)", "rev-vdW-DF2": 0.29, "r²SCAN+rVV10": 0.31, "optB88-vdW": 0.42, "RPBE": 0.64}, {"member": "TiN(100)", "rev-vdW-DF2": 1.08, "r²SCAN+rVV10": 0.92, "optB88-vdW": 1.01, "RPBE": 1.17}, {"member": "TiSi(210)", "rev-vdW-DF2": -0.08, "r²SCAN+rVV10": -0.05, "optB88-vdW": 0.06, "RPBE": 0.33}, {"member": "Ti₅Si₃(0001)", "note": "Ti(C6H6)* has no spin in r²SCAN+rVV10, which would make the slab a stronger magnet. Its energy includes rev-vdW-DF2's change with spin less the clean slab's, of -0.04 eV. Ti(C6H6)* had the program's warning on its electronic state: unconfirmed state. Ti(cyclo[CCHCHCHCHCH])* has no spin in r²SCAN+rVV10, which would make the slab a stronger magnet. Its energy includes rev-vdW-DF2's change with spin less the clean slab's, of -0.06 eV. Ti(cyclo[CCHCHCHCHCH])* had the program's warning on its electronic state: unconfirmed state. H* has no spin in r²SCAN+rVV10, which would make the slab a stronger magnet. Its energy includes rev-vdW-DF2's change with spin less the clean slab's, of -0.03 eV. H* had the program's warning on its electronic state: changed order, unconfirmed state.", "rev-vdW-DF2": -0.8, "r²SCAN+rVV10": -0.77, "optB88-vdW": -0.66, "RPBE": -0.41}, {"member": "γ-TiAl(110)", "note": "Ti(C6H6)* has a moment, but r²SCAN+rVV10 would make the whole slab a magnet. So that method ran without spin, and its energy includes rev-vdW-DF2's change with spin, of -0.01 eV. Ti(C6H6)* has a moment in RPBE that differs from rev-vdW-DF2's by over 2 μB, so that energy may include the slab's own magnetism.", "rev-vdW-DF2": 0.39, "r²SCAN+rVV10": 0.37, "optB88-vdW": 0.38, "RPBE": 0.55}], "agreement": {"margin": 0.05, "all methods but RPBE": {"on_each_member's_sign": {"agree": 7, "disagree": 1}, "on_each_pair's_order": {"agree": 25, "disagree": 0, "too_close_to_tell": 3}}, "all methods": {"on_each_member's_sign": {"agree": 7, "disagree": 1}, "on_each_pair's_order": {"agree": 24, "disagree": 2, "too_close_to_tell": 2}}, "r²SCAN+rVV10 against rev-vdW-DF2": {"on_each_member's_sign": {"agree": 7, "disagree": 0, "too_close_to_tell": 1}, "on_each_pair's_order": {"agree": 26, "disagree": 0, "too_close_to_tell": 2}, "mean_difference": -0.0163, "mean_absolute_difference_as_percent_of_the_mean_size": 8.6, "mean_absolute_difference_in_changes_between_members_as_percent_of_their_mean_size": 11.0}, "optB88-vdW against rev-vdW-DF2": {"on_each_member's_sign": {"agree": 7, "disagree": 1}, "on_each_pair's_order": {"agree": 25, "disagree": 0, "too_close_to_tell": 3}, "mean_difference": 0.045, "mean_absolute_difference_as_percent_of_the_mean_size": 13.6, "mean_absolute_difference_in_changes_between_members_as_percent_of_their_mean_size": 15.3}, "RPBE against rev-vdW-DF2": {"on_each_member's_sign": {"agree": 7, "disagree": 1}, "on_each_pair's_order": {"agree": 24, "disagree": 2, "too_close_to_tell": 2}, "mean_difference": 0.235, "mean_absolute_difference_as_percent_of_the_mean_size": 43.9, "mean_absolute_difference_in_changes_between_members_as_percent_of_their_mean_size": 23.8}}}, {"quantity": "the barrier, as the rise from the reactants to the highest of them, the top and the products, in eV", "methods_and_checks": ["Plane-wave PAW DFT. rev-vdW-DF2 made the structures and vibrations, from starts that learned potentials proposed, and r²SCAN+rVV10, optB88-vdW and RPBE are single points on those structures. optB88-vdW is close kin to rev-vdW-DF2, so their agreement shows little, and RPBE has no dispersion, so it binds large fragments too weakly. A star marks what is adsorbed. Each fragment is alone in its cell on a clean face, where a film that grows is crowded and rough. Energies are electronic, with no zero-point energy unless they say so. Against 15 barriers of small molecules on Ru, Rh, Ir and NiAl, derived from measurements (three are those of functionals that match molecular beams, one of them RPBE), the mean absolute error was 0.41 eV (46% of the mean size) in rev-vdW-DF2, 0.50 (55%) in r²SCAN+rVV10, 0.35 (39%) in optB88-vdW and 0.16 (18%) in RPBE. On average rev-vdW-DF2 put the 7 from the gas 0.56 eV (77%) too low, the 5 splittings on the surface 0.29 eV (31%) too low and the 3 recombinations 0.28 eV (22%) too high. In rev-vdW-DF2, 29 differences between them of over 0.2 eV (0.87 on average) were 58% off, and 86% had the right sign. So rev-vdW-DF2 missed our pass mark (0.2 eV and 25%, with differences under 50% off and 85% right in sign). RPBE met it. Trends between faces are barely tested. No measured case had a halogen, a precursor or a large ligand, or was on Mo or a silicide. In all 26 whole reactions that were checked against tabulated enthalpies (of metal halides, carbonyls and RuO₄), all four methods put the way from the gaseous precursor to the film too far uphill, by a mean 1.6 to 1.9 eV a molecule (47% to 57% of the mean size). Their spread doesn't show this error, and how it's shared among the steps is unknown."], "members": [{"member": "Al₃Ti(110)", "note": "Ti(cyclo[CCHCHCHCHCH])* has a moment in r²SCAN+rVV10 that differs from rev-vdW-DF2's by over 2 μB, so that energy may include the slab's own magnetism.", "rev-vdW-DF2": 1.77, "r²SCAN+rVV10": 1.86, "optB88-vdW": 1.82, "RPBE": 1.91}, {"member": "C49-TiSi₂(021)", "rev-vdW-DF2": 2.0, "r²SCAN+rVV10": 2.1, "optB88-vdW": 2.09, "RPBE": 2.14}, {"member": "C54-TiSi₂(111)", "rev-vdW-DF2": 1.84, "r²SCAN+rVV10": 1.97, "optB88-vdW": 1.93, "RPBE": 2.08}, {"member": "C54-TiSi₂(131)", "rev-vdW-DF2": 0.98, "r²SCAN+rVV10": 0.98, "optB88-vdW": 1.0, "RPBE": 1.06}, {"member": "TiN(100)", "rev-vdW-DF2": 1.53, "r²SCAN+rVV10": 1.53, "optB88-vdW": 1.62, "RPBE": 1.75}, {"member": "TiSi(210)", "rev-vdW-DF2": 1.06, "r²SCAN+rVV10": 1.14, "optB88-vdW": 1.11, "RPBE": 1.15}, {"member": "Ti₅Si₃(0001)", "note": "Ti(C6H6)* has no spin in r²SCAN+rVV10, which would make the slab a stronger magnet. Its energy includes rev-vdW-DF2's change with spin less the clean slab's, of -0.04 eV. Ti(C6H6)* had the program's warning on its electronic state: unconfirmed state. Ti(cyclo[CCHCHCHCHCH])* has no spin in r²SCAN+rVV10, which would make the slab a stronger magnet. Its energy includes rev-vdW-DF2's change with spin less the clean slab's, of -0.06 eV. Ti(cyclo[CCHCHCHCHCH])* had the program's warning on its electronic state: unconfirmed state. H* has no spin in r²SCAN+rVV10, which would make the slab a stronger magnet. Its energy includes rev-vdW-DF2's change with spin less the clean slab's, of -0.03 eV. H* had the program's warning on its electronic state: changed order, unconfirmed state. The top has no spin in r²SCAN+rVV10, which would make the slab a stronger magnet. Its energy includes rev-vdW-DF2's change with spin less the clean slab's, of -0.03 eV. The top had the program's warning on its electronic state: unconfirmed state.", "rev-vdW-DF2": 0.76, "r²SCAN+rVV10": 0.82, "optB88-vdW": 0.79, "RPBE": 0.56}, {"member": "γ-TiAl(110)", "note": "Ti(C6H6)* has a moment, but r²SCAN+rVV10 would make the whole slab a magnet. So that method ran without spin, and its energy includes rev-vdW-DF2's change with spin, of -0.01 eV. Ti(C6H6)* has a moment in RPBE that differs from rev-vdW-DF2's by over 2 μB, so that energy may include the slab's own magnetism.", "rev-vdW-DF2": 1.83, "r²SCAN+rVV10": 1.9, "optB88-vdW": 1.87, "RPBE": 1.97}], "agreement": {"margin": 0.05, "all methods but RPBE": {"on_each_member's_sign": {"agree": 8, "disagree": 0}, "on_each_pair's_order": {"agree": 26, "disagree": 0, "too_close_to_tell": 2}}, "all methods": {"on_each_member's_sign": {"agree": 8, "disagree": 0}, "on_each_pair's_order": {"agree": 26, "disagree": 0, "too_close_to_tell": 2}}, "r²SCAN+rVV10 against rev-vdW-DF2": {"on_each_member's_sign": {"agree": 8, "disagree": 0}, "on_each_pair's_order": {"agree": 26, "disagree": 0, "too_close_to_tell": 2}, "mean_difference": 0.0662, "mean_absolute_difference_as_percent_of_the_mean_size": 4.5, "mean_absolute_difference_in_changes_between_members_as_percent_of_their_mean_size": 9.7}, "optB88-vdW against rev-vdW-DF2": {"on_each_member's_sign": {"agree": 8, "disagree": 0}, "on_each_pair's_order": {"agree": 26, "disagree": 0, "too_close_to_tell": 2}, "mean_difference": 0.0575, "mean_absolute_difference_as_percent_of_the_mean_size": 3.9, "mean_absolute_difference_in_changes_between_members_as_percent_of_their_mean_size": 6.1}, "RPBE against rev-vdW-DF2": {"on_each_member's_sign": {"agree": 8, "disagree": 0}, "on_each_pair's_order": {"agree": 27, "disagree": 0, "too_close_to_tell": 1}, "mean_difference": 0.106, "mean_absolute_difference_as_percent_of_the_mean_size": 10.6, "mean_absolute_difference_in_changes_between_members_as_percent_of_their_mean_size": 25.3}}}]}